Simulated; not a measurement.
{"formula": "Sr8NiAu2", "space_group": "C2/m", "property": "relaxed structure and formation energy", "method": {"name": "r²SCAN", "program": "dft", "known_error": "On alloys and other crystals with few anions or none in our tests, it missed measured formation enthalpies by 0.05 eV per atom and volumes by 1.5% on average. Its competing phases and elements may have used any of our builds. Put on one zero, their energies agreed within 0.13 meV per atom in nine of ten, but about one magnetic run in fifty ended in another state."}, "notes": ["A learned potential took the relaxation's first steps, and DFT finished it. No distortion of lower symmetry was looked for, except any that an order of spins or orbitals brings, so the crystal may be unstable against one.", "The values with spin–orbit coupling rest on a further run, with no atom moved and the spins started along c. All the others leave it out.", "The hull is built from a list of measured and predicted phases of these elements, in the same method. Most of those were relaxed by a learned potential and then loosely by DFT, which in a few left the potential's cell as it was.", "In our tests the cohesive energies of 22 transition metals missed by 0.4 eV per atom on average, and a compound carries its elements' errors in proportion.", "The states at the Fermi level are averaged over about 0.1 eV.", "A label such as Sr1 counts that element's sites, in the structure's order.", "The formation energy is relative to fcc Sr (ferromagnetic in r²SCAN, unlike the real metal; the moments lower that metal by about 8 meV per Sr atom), ferromagnetic fcc Ni and fcc Au.", "Our list of phases has no other structure of this formula, so none was compared."], "caution": "Some of these results are doubtful; see the notes after them.", "values": {"formation_energy_eV_per_atom": -0.295, "energy_above_hull_meV_per_atom": 39, "cohesive_energy_eV_per_atom": 2.65, "band_gap_eV": 0.0, "states_at_fermi_level_per_eV_per_atom": 0.67, "unenhanced_sommerfeld_coefficient_mJ_per_K2_per_mol_of_atoms": 1.58, "density_g_per_cm3": 4.21, "volume_Å3_per_atom": 41.36, "magnetic_order": "ferromagnetic", "kind_of_order_is_decided_in_this_method": false, "net_moment_μB_per_formula_unit": 0.12, "formation_energy_with_spin_orbit_eV_per_atom": -0.297, "band_gap_with_spin_orbit_eV": 0.0, "states_at_fermi_level_with_spin_orbit_per_eV_per_atom": 0.66, "dimensions_of_bonding": 3, "is_polar": false, "nearest_neighbours_Å": {"Sr–Ni": 2.92, "Sr–Au": 3.16}, "neighbours": {"Sr1": "1 Ni at 2.92 Å and 1 Au at 3.19 Å (Ni–Sr–Au 169°)", "Sr2": "2 Au at 3.16 and 3.40 Å (107° apart) and 3 Sr (1 at 3.90 and 2 at 4.10 Å)", "Sr3": "1 Ni at 2.96 Å, 2 Au at 3.17 and 3.33 Å and 8 Sr at 3.93 to 4.25 Å", "Ni": "6 Sr (2 at 2.92 and 4 at 2.96 Å) [octahedron, angles 83 to 97°]", "Au": "7 Sr at 3.16 to 3.40 Å"}, "lowest_mixture_of_other_formulas": [{"formula": "Sr5Au2", "space_group": "C2/c", "share_of_atoms": 0.636, "formation_energy_eV_per_atom": -0.513, "structure_is_by_analogy": true}, {"formula": "Sr", "share_of_atoms": 0.212}, {"formula": "Sr2Ni3", "space_group": "P-3m1", "share_of_atoms": 0.151, "formation_energy_eV_per_atom": -0.048, "structure_is_from": "OQMD"}], "energy_above_that_mixture_meV_per_atom": 39}, "structure": {"cell": {"a": 13.382, "b": 9.659, "c": 7.398, "beta": 107.91}, "sites": [["Sr", "4i", 0.1334, 0, 0.7538], ["Sr", "4i", 0.4208, 0, 0.2306], ["Sr", "8j", 0.1432, 0.2033, 0.2509], ["Ni", "2a", 0, 0, 0], ["Au", "4i", 0.3148, 0, 0.5578]], "relaxed_in": "r²SCAN", "before_relaxation": {"source": "a calculated one from the Alexandria database", "space_group": "C2/m", "cell": {"a": 13.441, "b": 9.746, "c": 7.369, "beta": 108.06}, "sites": [["Sr", "4i", 0.1322, 0, 0.7505], ["Sr", "4i", 0.4194, 0, 0.225], ["Sr", "8j", 0.1437, 0.2027, 0.248], ["Ni", "2a", 0, 0, 0], ["Au", "4i", 0.3168, 0, 0.5604]]}}, "notes_on_the_results": {"notes": ["The magnetic order is undecided, since no order with opposed spins was tried. DFT often gives a metal weak moments that the real one lacks, so this one's may not be real."]}, "run_times": {"relaxation_and_ground_state": ["The learned potential PET-OMat, first guess at the structure, which DFT may not use (11 atoms): 10 s on 4 vCPUs (AMD EPYC).", "r²SCAN single point, 2 runs (11 atoms): 20 s (105 k-points, light settings) and 38 s (24 k-points, spin-polarised) on 4 vCPUs (AMD EPYC).", "r²SCAN single point, 2 runs (11 atoms, 105 k-points, spin-polarised, light settings): 24 to 41 s each on 16 vCPUs (AMD EPYC).", "r²SCAN relaxation, 2 runs (11 atoms, spin-polarised): 72 s (196 k-points, 3 steps) and 97 s (105 k-points, 5 steps) on 16 vCPUs (AMD EPYC).", "r²SCAN single point with band energies (11 atoms, 196 k-points, bands at 151 k-points, spin-polarised): 1.9 min on 16 vCPUs (AMD EPYC).", "r²SCAN single point with density of states, 2 runs (11 atoms, 45 k-points, 360-point k-mesh for the density of states, spin-polarised): 27 to 50 s each on 16 vCPUs (AMD EPYC).", "r²SCAN+SOC single point with density of states (11 atoms, 45 k-points, 360-point k-mesh for the density of states): 3.7 min on 16 vCPUs (AMD EPYC).", "Together these used 2.9 vCPU-hours."]}}